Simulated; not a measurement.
{"subject": "A step of wet etching: the Si–O bond of Si(OSiH₃)₂F–OSiH₃, attacked in water by NH₂O⁻, with 3 further water molecules", "context": "The cluster is a free molecule that stands for one site of SiO₂, with no lattice to hold it. The etchant is met in alkalis with hydroxylamine. Clusters and etchants are crossed systematically, so this needn't be a workable etch, and one step's rate isn't a film's etch rate.", "cluster_smiles": "F[Si:1](O[SiH3])(O[SiH3])[O:2][SiH3]", "etchant_smiles": "[O-:3]N", "numbered_atoms": "1 is the centre, 2 leaves it, and 3 or an atom like it attacks. Protons on N, O, S and halogens are free to move, so the names are of the starting forms.", "total_charge": -1, "method": {"search": "A learned potential (OrbMol-v2), with a correction for the solvent that we fitted to DFT, searched at random for the complexes, intermediates and saddles, with protons passing directly or by way of the other molecules. It kept only paths on which the named etchant breaks the named bond, though a water may bind the centre too, and which leave the cluster's other bonds whole. So an attack by another of the molecules, on another bond or on a capping group may be faster. Most of that search ran on a quicker network that we taught to copy the potential, which then refined the lowest. All structures are closed shells, so no path by way of radicals, or of the solid's own electrons and holes, was searched.", "structures_and_vibrations": "B3LYP-D4 in PySCF, in a C-PCM continuum of water with SMD's radii (but at least 2 Å for metals), then converged the lowest candidates, followed each saddle downhill to both its ends by relaxations in short steps, and gave the vibrations, by differences of its forces. Its basis is def2-SVP on H to F, and def2-TZVP on heavier atoms without the main groups' f functions, with diffuse functions on N, chalcogens and halogens. Every structure, vibration and energy here is from DFT or beyond. ", "energies": "Final energies are single points by PySCF, in the def2-TZVPD basis with density fitting, in SMD's continuum of water at 25 °C, with SMD18's radii for Br and I and at least 2 Å for each metal. Elements past Kr have def2's scalar-relativistic core potentials, and there is no other relativity, no spin–orbit coupling and no counterpoise correction. The second continuum is C-PCM, with 1.2 times the van der Waals radii (1.32 Å for H, and at least 2.4 Å for metals) and no surface tensions. The values in a vacuum are on the same structures. There most ions with two or more negative charges don't bind their last electrons, which only the basis holds in. CCSD(T) is a composite estimate of its basis limit in a vacuum, with ωB97M-V's solvation energy added: Hartree–Fock in quadruple zeta, MP2's correlation extrapolated from triple and quadruple zeta (both by PySCF), and Psi4's DLPNO-CCSD(T) less its local MP2 in triple zeta, with its normal cut-offs, but for a tight one on pairs and looser ones on triples. The bases are jun-cc-pV(n+d)Z for H, B to F and Al to Cl, cc-pwCVnZ for the d block, and aug-cc-pwCVnZ less its highest diffuse shell for the heavier p block, with core potentials from Cu on. The d block's outer cores and the heavier p block's d shells are correlated, and other cores are frozen. On 14 small reactions of ours, the local approximation was 0.014 eV (0.6% of their mean size) from canonical CCSD(T) on average, and at most 0.04 eV (3%), and bound every complex a little too weakly.", "charges_and_bond_orders": "Charges, Wiberg's bond orders (both in intrinsic atomic orbitals) and frontier levels are ωB97M-V's in SMD. Atoms are numbered by their lines in that point's own structure, and angles are in degrees.", "free_energies": "A free energy adds to each method's energy the zero-point and thermal terms of a rigid rotor and harmonic oscillator, with Grimme's free-rotor entropy for soft modes, at 1 mol/L. Each state is the lowest arrangement that was found for it, with no symmetry number or entropy of conformers, so values are for one bond. Changes of conformer and of hydrogen bonds, the moves of protons away from an intermediate's centre or within the reactants' and products' complexes, and a metal's uptake of water are all taken to be fast.", "barriers_and_rates": "The barrier is the largest rise in free energy along the path, from the separate reactants, their complex, or any intermediate that is reached before that rise's top. B3LYP-D4, with estimated thermal terms, judges which minima off the path are so reached. But where such a minimum seemed deep enough to raise the barrier, and its way in lay within about 30 kJ/mol of that top, ωB97M-V at 25 °C settles it for all methods. Every method's barrier is along the path that is lowest by ωB97M-V, which needn't be its own lowest. Rates are Eyring's, with no tunnelling or recrossing. The continuum is that of pure water at 25 °C at every temperature, which is a rough stand-in for a hot or concentrated bath, and its own entropy is counted in the energy. Bringing molecules together costs a gas's entropy here, so a barrier from the separate reactants probably grows too fast with temperature, by roughly 15 kJ/mol in 100 K, and these rates give no reliable activation energy."}, "known_errors": "These calculations missed their check against measurements, in every method. On 31 measured rates of molecules in water, ωB97M-V's barriers are 13 kJ/mol (17%) off on average, which is over a hundredfold in rate. It orders 49 of 53 clearly different pairs of molecules' rates rightly, but its differences are about as far off as the measured ones are large. Against 19 etch rates of Si, Ge and their compounds, each taken as one site's barrier, it's 27 kJ/mol (30%) off, and orders only 16 of 21 clear pairs rightly, so it doesn't predict selectivities. Its 22 activation energies are 30 kJ/mol (51%) too low on average. No molecule tested an oxidation, fluoride's attack on Si, or any bond of Si or Ge but Si–O, and nothing tested HfO₂, ZrO₂, a low-k film or any III–V compound but AlN. For Si–O bonds, ωB97M-V's barriers are 13 kJ/mol (19%) too high on average for four methylsiloxanes with H₃O⁺ and OH⁻, but 30 (30%) too low against six etch rates of silica. In our own tests, three new searches in place of the one, with an earlier and less thorough way of following them up, moved 102 barriers by 4 kJ/mol (6%) on average, 13 of them by over 10, and by at most 26. Converging and vibrating the structures again in a triple-zeta basis on every atom moved 21 smaller cases' barriers by 1.2 kJ/mol (1.4%) on average, and by at most 4. The forces leave out the grid's response. Adding it, on a finer grid, moved 34 structures' free energies by 0.3 kJ/mol on average (0.4% of a typical barrier), and by at most 3.", "separate_reactants": {"about": "The zero of every level is the cluster alone at 1 mol/L, and the etchant together with its waters at 1 mol/L, each in the continuum. The etchant's waters are arranged as in a further search, for forms with fewer hydrogen bonds, whose softer vibrations lower the free energy. ", "cluster": {"centre": "Si2", "centre's_charge": 2.02, "centre's_neighbours": [{"atoms": "Si2–O7", "group": "O(Si), which leaves", "length_ang": 1.605, "bond_order": 0.75, "charge": -1.02, "hydrogen_bonds_accepted": 0}, {"atoms": "Si2–F1", "group": "F", "length_ang": 1.605, "bond_order": 0.63, "charge": -0.58, "hydrogen_bonds_accepted": 0, "angle_from_the_leaving_atom": 107}, {"atoms": "Si2–O3", "group": "O(Si)", "length_ang": 1.606, "bond_order": 0.75, "charge": -1.02, "hydrogen_bonds_accepted": 0, "angle_from_the_leaving_atom": 112}, {"atoms": "Si2–O5", "group": "O(Si)", "length_ang": 1.606, "bond_order": 0.75, "charge": -1.02, "hydrogen_bonds_accepted": 0, "angle_from_the_leaving_atom": 112}], "highest_filled_eV": -11.24, "lowest_empty_eV": 0.705}, "etchant_with_its_waters": {"molecules": "H₂NO⁻ + 3 H₂O", "highest_filled_eV": -8.154, "imaginary_modes_counted_as_real_per_cm": ["20i"]}}, "mechanism": "associative: the centre takes a new group, and the bond breaks afterwards", "lowest_path_found": [{"point": "the reactants' complex", "molecules": "Si₄H₉O₃F + H₃NO + OH⁻ + 2 H₂O", "free_energy_at_25_C_kJ_per_mol": {"ωB97M-V": 29.3, "PBE0-D3(BJ)": 35.2, "r²SCAN-D4": 29.2, "LC-ωPBE-D3(BJ)": 33.8, "ωB97M-V in C-PCM": 33.7}, "energy_without_thermal_terms_by_ωB97M-V_kJ_per_mol": -53.4, "centre": "Si2", "centre's_charge": 2.0, "centre's_neighbours": [{"atoms": "Si2–O7", "group": "O(Si), which leaves", "length_ang": 1.612, "bond_order": 0.74, "charge": -1.01, "hydrogen_bonds_accepted": 0}, {"atoms": "Si2–F1", "group": "F", "length_ang": 1.61, "bond_order": 0.62, "charge": -0.58, "hydrogen_bonds_accepted": 0, "angle_from_the_leaving_atom": 105}, {"atoms": "Si2–O3", "group": "O(Si)", "length_ang": 1.608, "bond_order": 0.75, "charge": -1.01, "hydrogen_bonds_accepted": 0, "angle_from_the_leaving_atom": 114}, {"atoms": "Si2–O5", "group": "O(Si)", "length_ang": 1.602, "bond_order": 0.75, "charge": -1.01, "hydrogen_bonds_accepted": 0, "angle_from_the_leaving_atom": 112}]}, {"point": "saddle 1", "what": "Between the two ends of its descents, Si2–O12 forms and H28 moves from O12 to O13.", "unstable_mode_per_cm": "148i", "that_mode_mostly_changes": ["Si2–O12"], "free_energy_at_25_C_kJ_per_mol": {"ωB97M-V": 49.3, "PBE0-D3(BJ)": 53.7, "r²SCAN-D4": 48.1, "LC-ωPBE-D3(BJ)": 54.0, "ωB97M-V in C-PCM": 48.8}, "energy_without_thermal_terms_by_ωB97M-V_kJ_per_mol": -31.8, "centre": "Si2", "centre's_charge": 1.96, "centre's_neighbours": [{"atoms": "Si2–O7", "group": "O(Si), which leaves", "length_ang": 1.623, "bond_order": 0.73, "charge": -1.01, "hydrogen_bonds_accepted": 0}, {"atoms": "Si2–F1", "group": "F", "length_ang": 1.651, "bond_order": 0.56, "charge": -0.62, "hydrogen_bonds_accepted": 0, "angle_from_the_leaving_atom": 98}, {"atoms": "Si2–O3", "group": "O(Si)", "length_ang": 1.62, "bond_order": 0.72, "charge": -1.01, "hydrogen_bonds_accepted": 0, "angle_from_the_leaving_atom": 117}, {"atoms": "Si2–O5", "group": "O(Si)", "length_ang": 1.625, "bond_order": 0.73, "charge": -1.01, "hydrogen_bonds_accepted": 0, "angle_from_the_leaving_atom": 118}, {"atoms": "Si2–O12", "group": "OH₂", "length_ang": 2.342, "bond_order": 0.19, "charge": -0.79, "hydrogen_bonds_accepted": 0, "angle_from_the_leaving_atom": 84}], "other_changing_bonds": [{"atoms": "O12–H28", "length_ang": 1.03, "bond_order": 0.65}, {"atoms": "O13–H28", "length_ang": 1.535, "bond_order": 0.21}]}, {"point": "intermediate 1", "what": "an adduct", "molecules": "Si₄H₁₀O₄F⁻ + H₃NO + 2 H₂O", "free_energy_at_25_C_kJ_per_mol": {"ωB97M-V": -29.7, "PBE0-D3(BJ)": -19.8, "r²SCAN-D4": -26.1, "LC-ωPBE-D3(BJ)": -23.5, "ωB97M-V in C-PCM": -34.2}, "energy_without_thermal_terms_by_ωB97M-V_kJ_per_mol": -121.6, "centre": "Si2", "centre's_charge": 1.88, "centre's_neighbours": [{"atoms": "Si2–O7", "group": "O(Si), which leaves", "length_ang": 1.741, "bond_order": 0.55, "charge": -1.01, "hydrogen_bonds_accepted": 1}, {"atoms": "Si2–F1", "group": "F", "length_ang": 1.831, "bond_order": 0.4, "charge": -0.61, "hydrogen_bonds_accepted": 1, "angle_from_the_leaving_atom": 178}, {"atoms": "Si2–O3", "group": "O(Si)", "length_ang": 1.671, "bond_order": 0.66, "charge": -1.01, "hydrogen_bonds_accepted": 0, "angle_from_the_leaving_atom": 92}, {"atoms": "Si2–O5", "group": "O(Si)", "length_ang": 1.667, "bond_order": 0.67, "charge": -1.02, "hydrogen_bonds_accepted": 0, "angle_from_the_leaving_atom": 92}, {"atoms": "Si2–O11", "group": "OH", "length_ang": 1.662, "bond_order": 0.73, "charge": -0.9, "hydrogen_bonds_accepted": 1, "angle_from_the_leaving_atom": 93}]}, {"point": "saddle 2", "what": "Between the two ends of its descents, Si2–O9 forms.", "unstable_mode_per_cm": "64i", "that_mode_mostly_changes": ["Si2–O9"], "free_energy_at_25_C_kJ_per_mol": {"ωB97M-V": 12.4, "PBE0-D3(BJ)": 24.6, "r²SCAN-D4": 13.5, "LC-ωPBE-D3(BJ)": 17.8, "ωB97M-V in C-PCM": 19.7}, "energy_without_thermal_terms_by_ωB97M-V_kJ_per_mol": -76.0, "centre": "Si2", "centre's_charge": 1.86, "centre's_neighbours": [{"atoms": "Si2–O7", "group": "O(Si), which leaves", "length_ang": 1.725, "bond_order": 0.59, "charge": -1.02, "hydrogen_bonds_accepted": 0}, {"atoms": "Si2–F1", "group": "F", "length_ang": 1.721, "bond_order": 0.49, "charge": -0.61, "hydrogen_bonds_accepted": 0, "angle_from_the_leaving_atom": 88}, {"atoms": "Si2–O3", "group": "O(Si)", "length_ang": 1.685, "bond_order": 0.62, "charge": -1.03, "hydrogen_bonds_accepted": 0, "angle_from_the_leaving_atom": 100}, {"atoms": "Si2–O5", "group": "O(Si)", "length_ang": 1.719, "bond_order": 0.61, "charge": -1.02, "hydrogen_bonds_accepted": 0, "angle_from_the_leaving_atom": 161}, {"atoms": "Si2–O9", "group": "O(N)", "length_ang": 2.768, "bond_order": 0.09, "charge": -0.63, "hydrogen_bonds_accepted": 2, "angle_from_the_leaving_atom": 79}, {"atoms": "Si2–O12", "group": "OH", "length_ang": 1.73, "bond_order": 0.61, "charge": -0.91, "hydrogen_bonds_accepted": 1, "angle_from_the_leaving_atom": 87}]}, {"point": "intermediate 2", "what": "an adduct", "molecules": "Si₄H₁₃NO₅F⁻ + 2 H₂O", "free_energy_at_25_C_kJ_per_mol": {"ωB97M-V": -5.4, "PBE0-D3(BJ)": 8.1, "r²SCAN-D4": -1.8, "LC-ωPBE-D3(BJ)": -3.0, "ωB97M-V in C-PCM": -3.0}, "energy_without_thermal_terms_by_ωB97M-V_kJ_per_mol": -105.6, "centre": "Si2", "centre's_charge": 1.82, "centre's_neighbours": [{"atoms": "Si2–O7", "group": "O(Si), which leaves", "length_ang": 1.76, "bond_order": 0.52, "charge": -1.02, "hydrogen_bonds_accepted": 0}, {"atoms": "Si2–F1", "group": "F", "length_ang": 1.716, "bond_order": 0.49, "charge": -0.65, "hydrogen_bonds_accepted": 0, "angle_from_the_leaving_atom": 173}, {"atoms": "Si2–O3", "group": "O(Si)", "length_ang": 1.775, "bond_order": 0.52, "charge": -1.0, "hydrogen_bonds_accepted": 1, "angle_from_the_leaving_atom": 94}, {"atoms": "Si2–O5", "group": "O(Si)", "length_ang": 1.771, "bond_order": 0.54, "charge": -1.02, "hydrogen_bonds_accepted": 0, "angle_from_the_leaving_atom": 91}, {"atoms": "Si2–O9", "group": "O(N)", "length_ang": 1.888, "bond_order": 0.45, "charge": -0.63, "hydrogen_bonds_accepted": 0, "angle_from_the_leaving_atom": 89}, {"atoms": "Si2–O11", "group": "OH", "length_ang": 1.777, "bond_order": 0.55, "charge": -0.88, "hydrogen_bonds_accepted": 1, "angle_from_the_leaving_atom": 90}]}, {"point": "saddle 3", "what": "Between the two ends of its descents, Si2–O7 breaks.", "unstable_mode_per_cm": "72i", "that_mode_mostly_changes": ["Si2–O7"], "free_energy_at_25_C_kJ_per_mol": {"ωB97M-V": 30.4, "PBE0-D3(BJ)": 36.6, "r²SCAN-D4": 25.0, "LC-ωPBE-D3(BJ)": 33.4, "ωB97M-V in C-PCM": 32.1}, "energy_without_thermal_terms_by_ωB97M-V_kJ_per_mol": -63.3, "centre": "Si2", "centre's_charge": 1.87, "centre's_neighbours": [{"atoms": "Si2–O7", "group": "O(Si), which leaves", "length_ang": 2.72, "bond_order": 0.1, "charge": -1.02, "hydrogen_bonds_accepted": 2}, {"atoms": "Si2–F1", "group": "F", "length_ang": 1.679, "bond_order": 0.54, "charge": -0.62, "hydrogen_bonds_accepted": 0, "angle_from_the_leaving_atom": 76}, {"atoms": "Si2–O3", "group": "O(Si)", "length_ang": 1.672, "bond_order": 0.64, "charge": -1.02, "hydrogen_bonds_accepted": 0, "angle_from_the_leaving_atom": 170}, {"atoms": "Si2–O5", "group": "O(Si)", "length_ang": 1.712, "bond_order": 0.6, "charge": -1.02, "hydrogen_bonds_accepted": 0, "angle_from_the_leaving_atom": 80}, {"atoms": "Si2–O9", "group": "O(N)", "length_ang": 1.824, "bond_order": 0.51, "charge": -0.61, "hydrogen_bonds_accepted": 0, "angle_from_the_leaving_atom": 79}, {"atoms": "Si2–O12", "group": "OH", "length_ang": 1.715, "bond_order": 0.63, "charge": -0.88, "hydrogen_bonds_accepted": 1, "angle_from_the_leaving_atom": 86}]}, {"point": "the products' complex", "molecules": "Si₃H₉NO₄F⁻ + SiH₄O + 2 H₂O", "free_energy_at_25_C_kJ_per_mol": {"ωB97M-V": -23.3, "PBE0-D3(BJ)": -11.6, "r²SCAN-D4": -20.0, "LC-ωPBE-D3(BJ)": -17.0, "ωB97M-V in C-PCM": -19.6}, "energy_without_thermal_terms_by_ωB97M-V_kJ_per_mol": -111.6, "centre": "Si2", "centre's_charge": 1.88, "centre's_neighbours": [{"atoms": "Si2–O7", "group": "OH(Si), which leaves", "length_ang": 3.795, "bond_order": 0, "charge": -0.93, "hydrogen_bonds_accepted": 1}, {"atoms": "Si2–F1", "group": "F", "length_ang": 1.742, "bond_order": 0.47, "charge": -0.63, "hydrogen_bonds_accepted": 0}, {"atoms": "Si2–O3", "group": "O(Si)", "length_ang": 1.667, "bond_order": 0.67, "charge": -1.02, "hydrogen_bonds_accepted": 0}, {"atoms": "Si2–O5", "group": "O(Si)", "length_ang": 1.664, "bond_order": 0.67, "charge": -1.01, "hydrogen_bonds_accepted": 0}, {"atoms": "Si2–O9", "group": "O(N)", "length_ang": 1.793, "bond_order": 0.49, "charge": -0.58, "hydrogen_bonds_accepted": 2}, {"atoms": "Si2–O13", "group": "OH", "length_ang": 1.672, "bond_order": 0.71, "charge": -0.91, "hydrogen_bonds_accepted": 0}]}], "barrier": {"at_25_C_kJ_per_mol": {"ωB97M-V": 60.0, "PBE0-D3(BJ)": 56.4, "r²SCAN-D4": 51.2, "LC-ωPBE-D3(BJ)": 56.9, "ωB97M-V in C-PCM": 66.4}, "range_over_the_methods_kJ_per_mol": 15.2, "that_range_as_percent_of_ωB97M-V's_barrier": 25, "by_ωB97M-V_it_runs": "from intermediate 1 to saddle 3", "its_parts_by_ωB97M-V_kJ_per_mol": {"energy_in_a_vacuum": 118.0, "the_continuum": -59.7, "zero_point_energy": -3.3, "thermal_enthalpy": -3.9, "minus_T_times_entropy": 9.0}, "the_same_rise_by_the_structures'_B3LYP-D4_kJ_per_mol": 63.9}, "rates": [{"celsius": 25, "barrier_by_ωB97M-V_kJ_per_mol": 60.0, "log10_of_the_rate_per_second_with_1_mol_per_L_of_etchant": {"ωB97M-V": 2.3, "PBE0-D3(BJ)": 2.9, "r²SCAN-D4": 3.8, "LC-ωPBE-D3(BJ)": 2.8, "ωB97M-V in C-PCM": 1.2}}, {"celsius": 80, "barrier_by_ωB97M-V_kJ_per_mol": 61.9, "log10_of_the_rate_per_second_with_1_mol_per_L_of_etchant": {"ωB97M-V": 3.7, "PBE0-D3(BJ)": 3.1, "r²SCAN-D4": 3.9, "LC-ωPBE-D3(BJ)": 3.0, "ωB97M-V in C-PCM": 2.8}}], "another_path": {"mechanism": "associative: the centre takes a new group, and the bond breaks afterwards", "points": ["the reactants' complex", {"point": "saddle 4", "what": "Between the two ends of its descents, Si2–O9 forms and H23 moves from O9 to O12.", "unstable_mode_per_cm": "138i", "that_mode_mostly_changes": ["Si2–O9", "O12–H23"], "free_energy_at_25_C_kJ_per_mol": {"ωB97M-V": 51.8, "PBE0-D3(BJ)": 56.2, "r²SCAN-D4": 48.3, "LC-ωPBE-D3(BJ)": 56.4, "ωB97M-V in C-PCM": 60.6}, "energy_without_thermal_terms_by_ωB97M-V_kJ_per_mol": -13.5, "centre": "Si2", "centre's_charge": 1.96, "centre's_neighbours": [{"atoms": "Si2–O7", "group": "O(Si), which leaves", "length_ang": 1.618, "bond_order": 0.73, "charge": -1.01, "hydrogen_bonds_accepted": 0}, {"atoms": "Si2–F1", "group": "F", "length_ang": 1.612, "bond_order": 0.62, "charge": -0.57, "hydrogen_bonds_accepted": 0, "angle_from_the_leaving_atom": 113}, {"atoms": "Si2–O3", "group": "O(Si)", "length_ang": 1.651, "bond_order": 0.68, "charge": -1.02, "hydrogen_bonds_accepted": 0, "angle_from_the_leaving_atom": 104}, {"atoms": "Si2–O5", "group": "O(Si)", "length_ang": 1.618, "bond_order": 0.73, "charge": -1.01, "hydrogen_bonds_accepted": 0, "angle_from_the_leaving_atom": 119}, {"atoms": "Si2–O9", "group": "OH(N)", "length_ang": 2.438, "bond_order": 0.17, "charge": -0.55, "hydrogen_bonds_accepted": 0, "angle_from_the_leaving_atom": 77}], "other_changing_bonds": [{"atoms": "O9–H23", "length_ang": 1.095, "bond_order": 0.55}, {"atoms": "O12–H23", "length_ang": 1.368, "bond_order": 0.31}], "other_imaginary_modes_counted_as_real_per_cm": ["11i"]}, {"point": "intermediate 3", "what": "an adduct", "molecules": "Si₄H₁₁NO₄F⁻ + 3 H₂O", "free_energy_at_25_C_kJ_per_mol": {"ωB97M-V": -26.8, "PBE0-D3(BJ)": -17.8, "r²SCAN-D4": -23.0, "LC-ωPBE-D3(BJ)": -21.0, "ωB97M-V in C-PCM": -28.0}, "energy_without_thermal_terms_by_ωB97M-V_kJ_per_mol": -112.1, "centre": "Si2", "centre's_charge": 1.88, "centre's_neighbours": [{"atoms": "Si2–O7", "group": "O(Si), which leaves", "length_ang": 1.664, "bond_order": 0.68, "charge": -1.01, "hydrogen_bonds_accepted": 0}, {"atoms": "Si2–F1", "group": "F", "length_ang": 1.763, "bond_order": 0.45, "charge": -0.62, "hydrogen_bonds_accepted": 0, "angle_from_the_leaving_atom": 90}, {"atoms": "Si2–O3", "group": "O(Si)", "length_ang": 1.669, "bond_order": 0.67, "charge": -1.02, "hydrogen_bonds_accepted": 0, "angle_from_the_leaving_atom": 122}, {"atoms": "Si2–O5", "group": "O(Si)", "length_ang": 1.669, "bond_order": 0.67, "charge": -1.02, "hydrogen_bonds_accepted": 0, "angle_from_the_leaving_atom": 121}, {"atoms": "Si2–O9", "group": "O(N)", "length_ang": 1.775, "bond_order": 0.52, "charge": -0.62, "hydrogen_bonds_accepted": 1, "angle_from_the_leaving_atom": 87}], "imaginary_modes_counted_as_real_per_cm": ["16i"]}, {"point": "saddle 5", "what": "Between the two ends of its descents, Si2–O12 forms.", "unstable_mode_per_cm": "53i", "that_mode_mostly_changes": ["Si2–O12"], "free_energy_at_25_C_kJ_per_mol": {"ωB97M-V": 13.9, "PBE0-D3(BJ)": 30.6, "r²SCAN-D4": 19.8, "LC-ωPBE-D3(BJ)": 23.6, "ωB97M-V in C-PCM": 12.1}, "energy_without_thermal_terms_by_ωB97M-V_kJ_per_mol": -75.0, "centre": "Si2", "centre's_charge": 1.85, "centre's_neighbours": [{"atoms": "Si2–O7", "group": "O(Si), which leaves", "length_ang": 1.712, "bond_order": 0.6, "charge": -1.02, "hydrogen_bonds_accepted": 0}, {"atoms": "Si2–F1", "group": "F", "length_ang": 1.691, "bond_order": 0.53, "charge": -0.62, "hydrogen_bonds_accepted": 0, "angle_from_the_leaving_atom": 160}, {"atoms": "Si2–O3", "group": "O(Si)", "length_ang": 1.685, "bond_order": 0.62, "charge": -1.02, "hydrogen_bonds_accepted": 0, "angle_from_the_leaving_atom": 103}, {"atoms": "Si2–O5", "group": "O(Si)", "length_ang": 1.727, "bond_order": 0.58, "charge": -1.01, "hydrogen_bonds_accepted": 0, "angle_from_the_leaving_atom": 90}, {"atoms": "Si2–O9", "group": "O(N)", "length_ang": 1.759, "bond_order": 0.58, "charge": -0.6, "hydrogen_bonds_accepted": 1, "angle_from_the_leaving_atom": 85}, {"atoms": "Si2–O12", "group": "OH₂", "length_ang": 2.673, "bond_order": 0.11, "charge": -0.78, "hydrogen_bonds_accepted": 0, "angle_from_the_leaving_atom": 82}]}, {"point": "intermediate 4", "what": "an adduct", "molecules": "Si₄H₁₃NO₅F⁻ + 2 H₂O", "free_energy_at_25_C_kJ_per_mol": {"ωB97M-V": 9.9, "PBE0-D3(BJ)": 23.7, "r²SCAN-D4": 11.7, "LC-ωPBE-D3(BJ)": 14.8, "ωB97M-V in C-PCM": 11.4}, "energy_without_thermal_terms_by_ωB97M-V_kJ_per_mol": -88.9, "centre": "Si2", "centre's_charge": 1.83, "centre's_neighbours": [{"atoms": "Si2–O7", "group": "O(Si), which leaves", "length_ang": 1.775, "bond_order": 0.53, "charge": -1.0, "hydrogen_bonds_accepted": 1}, {"atoms": "Si2–F1", "group": "F", "length_ang": 1.699, "bond_order": 0.51, "charge": -0.64, "hydrogen_bonds_accepted": 0, "angle_from_the_leaving_atom": 90}, {"atoms": "Si2–O3", "group": "O(Si)", "length_ang": 1.717, "bond_order": 0.58, "charge": -1.01, "hydrogen_bonds_accepted": 0, "angle_from_the_leaving_atom": 91}, {"atoms": "Si2–O5", "group": "O(Si)", "length_ang": 1.748, "bond_order": 0.57, "charge": -1.02, "hydrogen_bonds_accepted": 0, "angle_from_the_leaving_atom": 174}, {"atoms": "Si2–O9", "group": "O(N)", "length_ang": 1.817, "bond_order": 0.49, "charge": -0.61, "hydrogen_bonds_accepted": 1, "angle_from_the_leaving_atom": 91}, {"atoms": "Si2–O12", "group": "OH₂", "length_ang": 1.965, "bond_order": 0.37, "charge": -0.71, "hydrogen_bonds_accepted": 0, "angle_from_the_leaving_atom": 86}]}, {"point": "saddle 6", "what": "Between the two ends of its descents, H30 moves from O12 to N10.", "unstable_mode_per_cm": "899i", "that_mode_mostly_changes": ["N10–H30", "O12–H30"], "free_energy_at_25_C_kJ_per_mol": {"ωB97M-V": 7.9, "PBE0-D3(BJ)": 16.2, "r²SCAN-D4": 3.1, "LC-ωPBE-D3(BJ)": 8.0, "ωB97M-V in C-PCM": 10.3}, "energy_without_thermal_terms_by_ωB97M-V_kJ_per_mol": -82.0, "note": "By ωB97M-V, with the thermal terms, it lies under a neighbouring minimum, and so is no barrier from that side.", "centre": "Si2", "centre's_charge": 1.82, "centre's_neighbours": [{"atoms": "Si2–O7", "group": "O(Si), which leaves", "length_ang": 1.784, "bond_order": 0.52, "charge": -1.0, "hydrogen_bonds_accepted": 1}, {"atoms": "Si2–F1", "group": "F", "length_ang": 1.699, "bond_order": 0.51, "charge": -0.64, "hydrogen_bonds_accepted": 0, "angle_from_the_leaving_atom": 91}, {"atoms": "Si2–O3", "group": "O(Si)", "length_ang": 1.727, "bond_order": 0.56, "charge": -1.01, "hydrogen_bonds_accepted": 0, "angle_from_the_leaving_atom": 90}, {"atoms": "Si2–O5", "group": "O(Si)", "length_ang": 1.752, "bond_order": 0.56, "charge": -1.02, "hydrogen_bonds_accepted": 0, "angle_from_the_leaving_atom": 176}, {"atoms": "Si2–O9", "group": "O(N)", "length_ang": 1.86, "bond_order": 0.45, "charge": -0.6, "hydrogen_bonds_accepted": 1, "angle_from_the_leaving_atom": 90}, {"atoms": "Si2–O12", "group": "OH₂", "length_ang": 1.873, "bond_order": 0.45, "charge": -0.78, "hydrogen_bonds_accepted": 0, "angle_from_the_leaving_atom": 87}], "other_changing_bonds": [{"atoms": "N10–H30", "length_ang": 1.305, "bond_order": 0.41}, {"atoms": "O12–H30", "length_ang": 1.189, "bond_order": 0.44}]}, "intermediate 2", "saddle 3", "the products' complex"], "barrier_at_25_C_kJ_per_mol": {"ωB97M-V": 60.0, "PBE0-D3(BJ)": 56.4, "r²SCAN-D4": 51.2, "LC-ωPBE-D3(BJ)": 56.9, "ωB97M-V in C-PCM": 66.4}}, "net_reaction": {"about": "That bond's reaction with the neutral reagent, between separate molecules in the continuum with no explicit water, each at 1 mol/L but for water, which is pure. Against eight measured equilibria, ωB97M-V's net reactions are 28 kJ/mol (109%) too favourable for the four in which HF replaces a borate's OH, and 6 (47%) off on average for the rest.", "smiles": "F[Si](O[SiH3])(O[SiH3])O[SiH3] + NO >> NO[Si](F)(O[SiH3])O[SiH3] + O[SiH3]", "free_energy_at_25_C_kJ_per_mol": {"ωB97M-V": 19.2, "PBE0-D3(BJ)": 22.7, "r²SCAN-D4": 18.4, "LC-ωPBE-D3(BJ)": 24.5, "CCSD(T)": 20.9, "ωB97M-V in C-PCM": 22.9}, "energy_without_thermal_terms_by_ωB97M-V_kJ_per_mol": 18.9}, "other_saddles_or_held_points": {"about": "These are the structures' own B3LYP-D4 energies, with no thermal terms, above the reactants' complex. None is on the paths above.", "list": [{"between": ["an adduct", "an adduct"], "is_a_saddle": true, "energy_kJ_per_mol": 2.7, "changing_bonds_ang": ["Si–O 2.55", "O–H 1.52", "O–H 1.03"]}, {"between": ["the products' complex", "intermediate 3"], "is_a_saddle": true, "energy_kJ_per_mol": 13.8, "changing_bonds_ang": ["Si–O 2.49"]}, {"between": ["an adduct", "a side reaction's product"], "is_a_saddle": true, "energy_kJ_per_mol": 21.8, "changing_bonds_ang": ["Si–N 2.68", "Si–N 3.19"]}, {"between": ["intermediate 2", "an adduct"], "is_a_saddle": true, "energy_kJ_per_mol": 27.8, "changing_bonds_ang": ["O–H 1.20", "N–H 1.50", "O–H 1.08", "O–H 1.22"]}, {"between": ["the products' complex", "intermediate 4"], "is_a_saddle": true, "energy_kJ_per_mol": 33.6, "changing_bonds_ang": ["Si–O 1.90", "O–H 1.24", "O–H 1.32", "O–H 1.18", "O–H 1.13"]}]}, "starts_in_the_search": 8384, "series": ["Si–OSiH₃, with F or OSiH₃ on the centre, in which what changes is the number of OSiH₃ groups on the centre", "Si(OSiH₃)₂R–OSiH₃, in which what changes is the group R on the centre", "Si(OSiH₃)₂F–OSiH₃ with each etchant"], "structures_ang": {"the separate cluster": ["F -1.086 2.367 -0.563", "Si -0.433 0.937 -0.238", "O 0.934 1.213 0.558", "Si 2.558 0.988 0.772", "O -1.490 0.125 0.658", "Si -1.911 -0.629 2.069", "O -0.168 0.209 -1.644", "Si -0.313 -1.086 -2.662", "H 3.202 2.317 0.859", "H 2.765 0.236 2.030", "H 3.104 0.226 -0.376", "H -2.403 -1.984 1.737", "H -2.980 0.158 2.723", "H -0.724 -0.715 2.952", "H 1.004 -1.755 -2.765", "H -0.735 -0.583 -3.988", "H -1.322 -2.026 -2.122"], "the reactants' complex": ["F -1.102 3.110 1.884", "Si -0.541 1.731 1.273", "O -0.090 0.851 2.541", "Si 0.722 -0.464 3.129", "O 0.672 2.133 0.308", "Si 2.209 2.174 -0.283", "O -1.777 1.096 0.454", "Si -2.626 -0.305 0.188", "O 0.312 -0.996 0.094", "N 0.292 -2.423 0.064", "O -1.154 1.829 -2.598", "O 0.463 -0.198 -2.347", "O -0.086 -2.775 -2.727", "H 2.046 -0.593 2.484", "H 0.905 -0.220 4.579", "H -0.079 -1.692 2.940", "H 2.837 0.840 -0.170", "H 2.990 3.157 0.504", "H 2.155 2.600 -1.698", "H -2.339 -1.304 1.241", "H -4.060 0.069 0.256", "H -2.335 -0.842 -1.154", "H 1.149 -2.734 0.533", "H -0.474 -2.700 0.686", "H -1.484 1.974 -1.700", "H -0.504 1.050 -2.501", "H 0.398 -0.689 -0.885", "H 1.374 0.033 -2.576", "H 0.118 -1.795 -2.763", "H 0.011 -2.918 -1.754"], "saddle 1": ["F -1.845 2.093 -2.559", "Si -0.938 1.323 -1.415", "O -1.626 1.953 -0.091", "Si -1.580 2.842 1.287", "O 0.511 1.876 -1.902", "Si 2.058 2.128 -1.393", "O -1.348 -0.198 -1.803", "Si -1.748 -1.679 -1.206", "O 2.065 -3.023 0.211", "N 2.129 -1.793 -0.510", "O 0.166 -2.802 2.075", "O 0.407 0.299 0.206", "O -0.551 -0.404 2.478", "H -0.204 2.913 1.830", "H -2.051 4.216 0.984", "H -2.490 2.226 2.279", "H 2.671 3.031 -2.399", "H 2.832 0.868 -1.362", "H 2.096 2.794 -0.072", "H -2.783 -2.246 -2.103", "H -2.299 -1.562 0.163", "H -0.570 -2.572 -1.206", "H 0.995 -0.461 -0.047", "H 1.978 -2.032 -1.495", "H 3.102 -1.478 -0.445", "H -0.172 -1.824 2.249", "H 1.340 -2.897 0.886", "H -0.016 0.041 1.110", "H -1.516 -0.338 2.467", "H -0.615 -3.294 1.783"], "intermediate 1": ["F -1.098 0.607 1.229", "Si 0.022 0.372 -0.201", "O -0.714 1.707 -0.886", "Si -1.942 2.706 -0.443", "O 1.294 0.578 0.857", "Si 1.393 0.772 2.486", "O 1.101 0.204 -1.557", "Si 1.014 0.872 -3.049", "O -2.767 -1.101 2.347", "N -2.517 -2.093 1.351", "O -0.615 -1.147 -0.422", "O 1.271 -3.187 -0.567", "O 3.323 -1.258 -0.998", "H -3.219 1.973 -0.261", "H -1.627 3.461 0.794", "H -2.115 3.677 -1.553", "H 0.777 2.044 2.936", "H 2.840 0.813 2.817", "H 0.780 -0.360 3.224", "H 2.063 0.223 -3.879", "H -0.301 0.638 -3.702", "H 1.283 2.333 -3.042", "H 0.566 -2.500 -0.533", "H -3.426 -2.315 0.933", "H -2.220 -2.934 1.855", "H -1.307 -1.466 0.223", "H -2.188 -0.358 2.064", "H 2.085 -2.655 -0.690", "H 2.553 -0.661 -1.175", "H 3.690 -0.944 -0.158"], "saddle 2": ["F 1.581 0.533 -0.086", "Si 0.024 0.694 -0.802", "O 0.343 1.981 -1.841", "Si -0.115 3.549 -1.844", "O 0.436 -0.613 -1.839", "Si 1.845 -1.391 -2.109", "O -0.463 1.563 0.606", "Si 0.362 2.111 1.903", "O -0.476 -1.395 0.944", "N -1.769 -1.025 1.286", "O 0.982 -2.057 3.048", "O -1.653 0.357 -1.059", "O -0.724 -3.540 -0.603", "H -1.590 3.696 -1.729", "H 0.513 4.316 -0.737", "H 0.318 4.149 -3.131", "H 2.332 -2.153 -0.931", "H 2.930 -0.470 -2.545", "H 1.614 -2.363 -3.211", "H 1.548 2.932 1.546", "H -0.565 2.976 2.681", "H 0.808 1.013 2.800", "H -2.131 -0.417 0.514", "H -2.390 -1.841 1.396", "H -1.765 -0.295 -1.764", "H 0.415 -1.816 2.256", "H -0.603 -2.728 -0.028", "H -1.795 -0.494 2.169", "H -0.953 -4.248 0.016", "H 0.941 -3.023 3.094"], "intermediate 2": ["F -0.452 -2.455 -0.421", "Si -0.173 -0.770 -0.259", "O -0.769 -0.743 1.413", "Si -2.324 -0.730 1.912", "O -1.815 -0.470 -0.849", "Si -2.435 0.844 -1.571", "O 0.199 0.950 -0.293", "Si 0.391 2.072 0.867", "O 0.410 -0.883 -2.051", "N 1.189 0.168 -2.523", "O 1.476 -1.103 0.314", "O 0.980 -0.998 3.462", "O 3.566 -0.414 -1.139", "H -3.113 -1.893 1.425", "H -2.289 -0.820 3.400", "H -3.067 0.512 1.578", "H -1.669 1.264 -2.778", "H -2.544 2.035 -0.684", "H -3.817 0.514 -2.019", "H 0.744 3.356 0.201", "H 1.487 1.736 1.814", "H -0.841 2.305 1.665", "H 1.034 0.289 -3.532", "H 0.922 1.028 -2.005", "H 1.572 -2.042 0.522", "H 2.200 -0.011 -2.327", "H 1.871 -0.905 3.094", "H 0.384 -0.902 2.675", "H 4.060 -1.217 -1.359", "H 2.823 -0.717 -0.532"], "saddle 3": ["F -1.740 -0.768 -0.526", "Si -0.195 -0.227 -0.903", "O -0.122 -0.633 -2.523", "Si 0.285 0.126 -3.911", "O 1.378 0.371 -0.594", "Si 2.808 -0.418 -0.472", "O -0.306 -0.021 1.807", "Si 0.700 1.081 2.421", "O 0.384 -1.880 -0.395", "N 0.013 -2.324 0.874", "O -3.040 2.117 0.527", "O -0.823 1.369 -0.917", "O -2.822 0.147 2.536", "H -0.808 1.019 -4.377", "H 0.530 -0.904 -4.950", "H 1.515 0.943 -3.746", "H 3.090 -1.242 -1.678", "H 3.867 0.621 -0.369", "H 2.915 -1.288 0.725", "H 0.650 2.390 1.705", "H 2.129 0.648 2.424", "H 0.363 1.384 3.849", "H 0.757 -2.934 1.235", "H -1.857 0.041 2.265", "H -3.066 1.456 1.253", "H -0.115 -1.415 1.501", "H -0.123 2.031 -0.834", "H -2.250 1.848 -0.002", "H -3.257 -0.670 2.250", "H -0.860 -2.866 0.824"], "the products' complex": ["F -1.233 -2.191 -1.507", "Si -0.834 -0.986 -0.313", "O -0.413 -2.167 0.786", "Si -0.399 -3.810 0.765", "O 0.334 -0.344 -1.311", "Si 0.914 -0.753 -2.794", "O -0.177 2.744 -0.078", "Si 0.748 3.012 -1.415", "O -0.386 0.300 0.853", "N -1.040 0.336 2.118", "O 0.049 2.794 2.865", "O 2.289 0.424 1.448", "O -2.406 -0.417 -0.322", "H 0.522 -4.335 -0.274", "H -1.755 -4.368 0.540", "H 0.083 -4.257 2.095", "H -0.124 -0.614 -3.845", "H 2.027 0.176 -3.100", "H 1.441 -2.140 -2.808", "H 0.123 2.463 -2.647", "H 0.857 4.485 -1.555", "H 2.108 2.434 -1.277", "H -2.048 0.332 1.930", "H -0.832 -0.558 2.576", "H 0.131 3.105 1.946", "H -0.368 1.898 2.745", "H 1.335 0.371 1.200", "H 2.341 1.211 2.010", "H -3.010 -0.940 -0.869", "H -0.275 1.796 0.239"], "saddle 4": ["F -0.735 1.188 1.697", "Si -0.664 0.558 0.215", "O -1.419 1.736 -0.661", "Si -2.453 3.008 -0.604", "O 0.816 0.536 -0.438", "Si 1.663 1.322 -1.620", "O -1.620 -0.733 0.021", "Si -2.834 -1.295 -0.946", "O 0.421 -1.160 1.564", "N 1.782 -0.875 1.860", "O 1.861 1.523 3.198", "O 0.449 -3.214 0.207", "O 2.079 -2.430 -1.680", "H -1.759 4.209 -0.077", "H -2.929 3.277 -1.980", "H -3.612 2.698 0.271", "H 1.059 1.054 -2.946", "H 3.047 0.800 -1.580", "H 1.668 2.781 -1.360", "H -3.350 -2.538 -0.331", "H -3.919 -0.289 -1.040", "H -2.304 -1.580 -2.300", "H 0.410 -2.084 0.977", "H 2.278 -0.806 0.964", "H 1.861 0.636 2.724", "H 0.998 1.900 2.971", "H 0.854 -3.926 0.723", "H 1.463 -2.746 -0.936", "H 2.722 -1.857 -1.238", "H 2.166 -1.693 2.344"], "intermediate 3": ["F -0.898 1.917 1.691", "Si -0.330 0.525 0.770", "O -0.281 -0.375 2.175", "Si -0.509 -0.012 3.763", "O 1.051 1.365 0.356", "Si 1.642 2.850 0.743", "O -1.698 0.607 -0.173", "Si -2.990 1.622 -0.234", "O 0.156 -0.875 -0.205", "N 1.407 -1.479 0.102", "O 0.428 -2.993 -3.905", "O -0.090 -0.543 -2.841", "O 1.755 -3.738 -1.501", "H -0.224 -1.250 4.529", "H 0.418 1.051 4.223", "H -1.906 0.402 4.039", "H 2.959 2.975 0.070", "H 1.843 3.001 2.205", "H 0.759 3.937 0.255", "H -3.784 1.581 1.019", "H -2.578 3.021 -0.508", "H -3.848 1.156 -1.351", "H 2.118 -0.742 0.033", "H 1.370 -1.737 1.095", "H 1.051 -2.865 -4.636", "H 0.217 -2.078 -3.585", "H -0.012 -0.661 -1.852", "H -0.993 -0.222 -2.982", "H 1.644 -2.920 -0.941", "H 1.322 -3.518 -2.353"], "saddle 5": ["F -0.764 -1.075 -2.079", "Si -0.192 -0.098 -0.822", "O -0.307 1.375 -1.631", "Si -0.233 2.928 -1.129", "O 1.416 -0.571 -1.239", "Si 2.410 -0.179 -2.467", "O 0.350 0.364 0.734", "Si 1.846 0.347 1.389", "O -1.784 -0.165 -0.079", "N -2.974 -0.180 -0.865", "O -2.339 -0.165 2.481", "O -0.048 -2.533 0.270", "O -0.513 -2.126 2.971", "H -0.495 3.800 -2.301", "H 1.104 3.268 -0.578", "H -1.253 3.216 -0.087", "H 3.640 -1.004 -2.352", "H 1.797 -0.438 -3.798", "H 2.809 1.253 -2.426", "H 2.819 1.193 0.650", "H 2.417 -1.018 1.522", "H 1.719 0.914 2.759", "H -2.873 -0.955 -1.526", "H -0.963 -2.864 3.406", "H -2.059 0.683 2.854", "H -2.945 0.666 -1.445", "H -1.200 -1.415 2.885", "H -2.117 -0.108 1.503", "H -0.172 -2.427 1.243", "H 0.902 -2.686 0.158"], "intermediate 4": ["F -2.125 1.153 -0.097", "Si -0.732 0.181 -0.123", "O -0.303 0.405 1.524", "Si -0.880 -0.164 2.931", "O -1.725 -1.225 0.179", "Si -1.331 -2.797 0.003", "O 0.237 1.586 -0.611", "Si 1.284 2.427 0.319", "O 0.688 -0.917 -0.399", "N 1.251 -0.948 -1.703", "O 2.545 -1.373 1.475", "O -1.081 -0.061 -2.042", "O -0.832 2.551 -2.866", "H -0.168 0.537 4.033", "H -2.337 0.092 3.096", "H -0.655 -1.623 3.109", "H -2.567 -3.584 0.276", "H -0.891 -3.149 -1.375", "H -0.297 -3.284 0.953", "H 2.358 1.587 0.910", "H 1.941 3.420 -0.577", "H 0.629 3.194 1.411", "H 1.588 -1.904 -1.842", "H -0.383 2.403 -1.993", "H 2.818 -0.501 1.797", "H 2.076 -0.339 -1.698", "H -1.177 0.807 -2.503", "H 1.831 -1.173 0.813", "H -1.586 3.127 -2.670", "H -0.174 -0.428 -2.333"], "saddle 6": ["F -2.131 1.144 -0.041", "Si -0.750 0.161 -0.156", "O -0.266 0.337 1.492", "Si -0.910 -0.118 2.910", "O -1.726 -1.257 0.169", "Si -1.324 -2.828 0.050", "O 0.243 1.578 -0.594", "Si 1.199 2.434 0.418", "O 0.718 -0.945 -0.438", "N 1.132 -0.991 -1.783", "O 2.675 -1.334 1.364", "O -1.062 -0.069 -1.989", "O -0.696 2.614 -2.871", "H -0.183 0.594 3.995", "H -2.353 0.230 3.028", "H -0.778 -1.577 3.169", "H -2.553 -3.621 0.336", "H -0.864 -3.220 -1.312", "H -0.291 -3.274 1.022", "H 2.295 1.640 1.031", "H 1.844 3.488 -0.417", "H 0.460 3.138 1.498", "H 1.374 -1.960 -2.016", "H -0.297 2.393 -1.988", "H 2.895 -0.455 1.705", "H 1.965 -0.405 -1.906", "H -1.133 0.781 -2.469", "H 1.943 -1.164 0.715", "H -1.438 3.204 -2.671", "H 0.009 -0.518 -2.248"]}, "run_times": ["search by a learned potential (OrbMol-v2) plus a model of solvation (30 atoms): 699 s on 32 vCPUs (AMD EPYC).", "convergence of saddles, with the descents to their ends, by B3LYP-D4 in C-PCM water, in PySCF, 12 runs (30 atoms): 330 to 1,261 s each on 16 vCPUs (AMD EPYC, Intel Xeon).", "relaxation of the lowest candidates by B3LYP-D4 in C-PCM water, in PySCF, 6 runs (30 atoms): 467 to 787 s each on 16 vCPUs (AMD EPYC).", "vibrations by B3LYP-D4 in C-PCM water, in PySCF, 12 runs (30 atoms): 672 to 1,314 s each on 32 vCPUs (AMD EPYC, Intel Xeon).", "def2-TZVPD single points in PySCF, in four functionals in SMD water, and in ωB97M-V also in C-PCM and a vacuum, 14 runs (30 atoms): 643 to 933 s each on 8 vCPUs (AMD EPYC, Intel Xeon).", "search by a learned potential (OrbMol-v2) plus a model of solvation, 3 runs (13 to 17 atoms): 156 to 217 s each on 16 vCPUs (AMD EPYC, Intel Xeon).", "relaxation of the lowest candidates by B3LYP-D4 in C-PCM water, in PySCF, 2 runs (16 to 17 atoms): 190 to 213 s each on 8 vCPUs (AMD EPYC).", "vibrations by B3LYP-D4 in C-PCM water, in PySCF, 2 runs (16 to 17 atoms): 168 to 227 s each on 16 vCPUs (AMD EPYC).", "relaxation of the lowest candidates by B3LYP-D4 in C-PCM water, in PySCF, 3 runs (5 to 13 atoms): 17 to 147 s each on 4 vCPUs (AMD EPYC).", "vibrations by B3LYP-D4 in C-PCM water, in PySCF, 3 runs (5 to 13 atoms): 15 to 181 s each on 4 vCPUs (AMD EPYC).", "search by a learned potential (OrbMol-v2) plus a model of solvation, 2 runs (5 to 6 atoms): 18 to 72 s each on 4 vCPUs (AMD EPYC).", "def2-TZVPD single points in PySCF, in four functionals in SMD water, and in ωB97M-V also in C-PCM and a vacuum, 5 runs (5 to 17 atoms): 28 to 284 s each on 4 vCPUs (AMD EPYC)."]}